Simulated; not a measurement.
{"formula": "Cd(OH)Cl", "space_group": "P6_3mc", "property": "lattice thermal conductivity", "of": {"temperature_K": 600}, "method": {"name": "the phonons' Boltzmann equation with three-phonon, four-phonon and isotope scattering, and wave-like tunnelling between branches, on forces from r²SCAN+rVV10", "program": "The DFT code, phono3py 4.13 and FourPhonon 1.3, with our own scripts for the force constants", "known_error": "In our tests near 300 K, some in PBEsol, crystals that were too anharmonic for this method or had imaginary modes came out at 0.3 to 4 times the measured value."}, "notes": ["Wavevectors q are in the reciprocal axes of the conventional cell.", "The remaining notes are on the crystal's structure and ground state.", "The gap in r²SCAN+rVV10 is typically 20 to 30% too narrow, by our tests."], "caution": "Some of these results are doubtful; see the notes after them.", "values": {"conductivity_W_per_m_K": null}, "structure": {"cell": {"a": 3.674, "c": 10.079}, "sites": [["Cd", "2b", "1/3", "2/3", 0], ["O", "2a", 0, 0, 0.0773], ["H", "2a", 0, 0, 0.1735], ["Cl", "2b", "1/3", "2/3", 0.3311]], "relaxed_in": "r²SCAN+rVV10", "starting_structure": "a measured one from the Crystallography Open Database"}, "ground_state": {"method": "r²SCAN+rVV10", "program": "dft", "energy_above_hull_meV_per_atom": 0, "magnetic_order": "none"}, "notes_on_the_results": {"notes": ["The conductivity isn't settled, since in displacements as large as thermal motion's at 600 K the cubic forces are 35.6% of the harmonic ones, and we trust force constants of the lattice at rest only up to 30%. The fitted force constants give no imaginary phonon.", "Its phonons' widths are on average 30.1% of their frequencies, counting none as over 100%, where we trust this perturbation theory only up to 8%. Without four-phonon scattering, whose calculated rates are unsure once they are so high, the mean width would be 9.8%. Much of the heat would pass by tunnelling between modes, which this method overestimates in a crystal of weakly bound layers, chains or molecules. The solution itself came to 1.80 W/(m K), as a mean over directions. That and the figures below may be far off, and count as no values. In our tests, crystals that were too anharmonic mostly came out at 0.4 to 0.9 times their measured conductivities, but CuI at 4 times. The force constants were fitted to the forces in 108 randomly displaced supercells, with Born charges found by perturbation theory with r²SCAN.", "By direction, the solution came to 1.56 W/(m K) in the plane of a and b, and 2.29 along c. Across weak bonds the value is the least sure: in three layered crystals, other random supercells moved it by 11 to 24%, and the ratio of the best direction to the worst by up to 37%.", "The heat capacity is 2.42 MJ/(m³ K). In displacements as large as classical thermal motion's, the cubic forces are 36% of the harmonic ones. The strongest bonds set that figure, which says little of a loosely held atom. Over all the modes, most of which carry little heat, the phonons' widths are on average 30.1% of their frequencies, and would be 9.8% without four-phonon scattering. Four-phonon collisions make 34% of the scattering of those that carry the heat.", "Half of the heat is carried by phonons below 59 cm⁻¹, and nine tenths below 124, in a spectrum that reaches 3715 and whose widest gap runs from 787 to 3697. Half is carried by free paths of over 4.9 nm, in modes that hold 1.6% of the heat capacity. Half is carried by phonons that are faster than 2.1 km/s, and half by those that live longer than 2.1 ps. These medians follow whichever modes still carry the heat, so more scattering can raise them.", "By frequency, in steps of 20 cm⁻¹ from zero, the shares of the heat are 14, 23, 14, 16, 12, 10, 4, 2 and 1%, with 4% above 180. By branch, counted from the lowest at each wavevector, the first 6 carry 10, 16, 25, 14, 15 and 11%, and the other 18 together 9%.", "These are the 8 modes with the largest shares of the heat on this mesh of 1,445 wavevectors, each with its number of equivalent wavevectors, its frequency, speed and lifetime, and their joint share: branch 3 at q = (1/17, 0, 0), ×6, 29 cm⁻¹, 4.6 km/s, 13 ps, 6.4%; branch 2 at q = (1/17, 0, 0), ×6, 14 cm⁻¹, 2.2 km/s, 32 ps, 3.7%; branch 3 at q = (1/17, 0, 1/5), ×12, 35 cm⁻¹, 3.8 km/s, 4.6 ps, 3.0%; branch 2 at q = (1/17, 0, 1/5), ×12, 20 cm⁻¹, 2.1 km/s, 15 ps, 3.0%; branch 1 at q = (1/17, 0, 1/5), ×12, 18 cm⁻¹, 2.0 km/s, 15 ps, 2.7%; branch 3 at q = (0, 0, 1/5), ×2, 25 cm⁻¹, 3.7 km/s, 20 ps, 2.7%; branch 1 at q = (1/17, 0, 0), ×6, 11 cm⁻¹, 1.9 km/s, 28 ps, 2.3%; branch 4 at q = (1/17, 1/17, 1/5), ×12, 52 cm⁻¹, 4.0 km/s, 3.4 ps, 1.9%. The modes nearest Γ also stand for the longer waves that the mesh misses, so their shares, and those of the lowest frequencies, depend on the mesh. The four-phonon rates are sampled at random, so the lifetime and share of a mode that is scattered mostly that way can be far off.", "It would be 37% higher without four-phonon scattering, the same with one isotope of each element, and the same by relaxation times. Tunnelling between modes gives 42% of it, or 0.76 W/(m K), which is left out of the shares of the heat above. Our own correction for the longest sound waves, which phono3py's mesh samples poorly, gives 6% of the conductivity. In grains of 100 nm, whose walls scatter every phonon, it is 1.66 W/(m K), or 92% as much. That includes 0.76 W/(m K) of tunnelling, which was calculated again with the walls' scattering added to the modes' widths. Of the heat in those grains, tunnelling aside, half is carried below 67 cm⁻¹ and nine tenths below 134, and the lowest three branches carry 45%. With tunnelling, the conductivity within such a grain is 1.40 W/(m K) along a, 1.40 along b and 2.18 along c. Tunnelling isn't calculated again for the mean values without four-phonon scattering and with one isotope of each element, but is held at 0.76 W/(m K).", "By the fitted force constants, the lowest optical mode at Γ is 39 cm⁻¹, moving the atoms mostly perpendicular to c, with 75% of its kinetic energy on Cd and 15% on Cl; and the lowest mode of the waves that double the cell, at A, is 27 cm⁻¹, moving the atoms mostly perpendicular to c, with 71% of its kinetic energy on Cd and 19% on Cl. Under 40 cm⁻¹ the fit can be off by tens of cm⁻¹, and can hide a weak instability. A mode can be low because its atoms are heavy, so these shares needn't show which atom is held most loosely.", "At 600 K its phonons are strongly damped. Heat then also shifts their frequencies, which is left out, and can change the value by a third or more. The widths and the four-phonon share may be too high, and the conductivity too low, since the crystal has stiff bonds, with phonons up to 3715 cm⁻¹, and where such bonds swing, as in a molecular ion, this method can overstate four-phonon scattering. Hydrogen's zero-point motion is large, and its effect on the force constants is left out. In our test, r²SCAN gave LiH 1.5 times its measured conductivity, and NaH 3 times a pressed pellet's.", "A separate calculation of its harmonic spectrum, by frozen waves, found no imaginary mode at its own wavevectors."]}, "run_times": {"this_property": ["Drawing of randomly displaced supercells: 1 s on 4 vCPUs (AMD EPYC).", "r²SCAN+rVV10 single point, 48 runs (40 atoms): from 6 s to 10 s (both of those: 2×2×2 k-mesh) on 16 vCPUs (AMD EPYC), summing to 6.1 min.", "r²SCAN+rVV10 single point, 64 runs: from 6 s (24 atoms, 2×2×2 k-mesh) to 14 s (32 atoms, 2×2×2 k-mesh) on 4 vCPUs, summing to 11 min.", "r²SCAN DFPT permittivity and Born charges with their ground state (8 atoms, 108 k-points, further k-points of its own for the field's response): 15 s on 4 vCPUs (AMD EPYC).", "phono3py and FourPhonon, phonon Boltzmann transport with three-phonon scattering and randomly sampled four-phonon processes, after a fit of force constants to given forces (8 atoms, 1,445 three-phonon q-points): 3.1 min on 16 vCPUs (AMD EPYC).", "Together these used 3.2 vCPU-hours."]}}